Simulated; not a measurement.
{"formula": "Cs2HgBr2F2", "space_group": "I4/mmm", "property": "relaxed structure and formation energy", "method": {"name": "r²SCAN+rVV10", "program": "dft"}, "notes": ["A learned potential took the relaxation's first steps, and DFT finished it. No distortion of lower symmetry was looked for, except any that an order of spins or orbitals brings, so the crystal may be unstable against one.", "The values with spin–orbit coupling rest on a further run, with no atom moved. All the others leave it out.", "The hull is built from a list of measured and predicted phases of these elements, in the same method. Most of those were relaxed by a learned potential and then loosely by DFT, which in a few left the potential's cell as it was.", "The formation energy is relative to bcc Cs, solid Hg, solid Br₂ and F₂ molecules.", "Our list of phases has no other structure of this formula, so none was compared.", "The gap of a halide in r²SCAN+rVV10 is typically 25 to 35% too narrow, by our tests."], "structure": {"cell": {"a": 4.959, "c": 16.231}, "sites": [["Cs", "4e", 0, 0, 0.385], ["Hg", "2a", 0, 0, 0], ["Br", "4e", 0, 0, 0.1606], ["F", "4c", 0, 0.5, 0]], "relaxed_in": "r²SCAN+rVV10", "before_relaxation": {"source": "a calculated one, made by putting other elements into a structure from the Materials Project or the Crystallography Open Database and relaxing it with the learned potential PET-OMat", "space_group": "I4/mmm", "cell": {"a": 5.118, "c": 16.978}, "sites": [["Cs", "4e", 0, 0, 0.3863], ["Hg", "2a", 0, 0, 0], ["Br", "4e", 0, 0, 0.1546], ["F", "4c", 0, 0.5, 0]]}}, "values": {"formation_energy_eV_per_atom": -1.973, "energy_above_hull_meV_per_atom": 0, "cohesive_energy_eV_per_atom": 2.98, "band_gap_eV": 2.49, "gap_is_direct": false, "least_direct_gap_eV": 3.2, "density_g_per_cm3": 5.53, "volume_Å3_per_atom": 28.51, "magnetic_order": "none", "formation_energy_with_spin_orbit_eV_per_atom": -1.967, "band_gap_with_spin_orbit_eV": 2.44, "least_direct_gap_with_spin_orbit_eV": 3.04, "dimensions_of_bonding": 3, "is_polar": false, "nearest_neighbours_Å": {"Hg–F": 2.48, "Hg–Br": 2.61, "Cs–F": 3.1}, "neighbours": {"Cs": "4 F at 3.10 Å and 5 Br (4 at 3.58 and 1 at 3.64 Å)", "Hg": "4 F at 2.48 Å and 2 Br at 2.61 Å", "Br": "1 Hg at 2.61 Å and 5 Cs (4 at 3.58 and 1 at 3.64 Å)", "F": "2 Hg at 2.48 Å (180° apart) and 4 Cs at 3.10 Å"}, "shortest_distances_of_other_pairs_Å": {"Cs–Cs": 3.73, "Cs–Hg": 3.97}, "lowest_mixture_of_other_formulas": [{"formula": "Cs2HgF4", "space_group": "I4/mmm", "share_of_atoms": 0.5, "formation_energy_eV_per_atom": -2.457, "structure_is_from": "the Materials Project"}, {"formula": "Cs7Hg3Br13", "space_group": "I4/mcm", "share_of_atoms": 0.411, "formation_energy_eV_per_atom": -1.494, "structure_is_by_analogy": true}, {"formula": "CsHgBr3", "space_group": "C2/c", "share_of_atoms": 0.089, "formation_energy_eV_per_atom": -1.186, "structure_is_from": "the Materials Project"}], "energy_above_that_mixture_meV_per_atom": -25}, "notes_on_the_results": {"notes": ["Through its 2 Br and 4 F, Hg shares corners with 4 Hg (Hg–F–Hg 180°). That count leaves out Cs.", "The relaxed crystal is itself among the listed phases, one from Alexandria.", "No moments survive from a start with parallel spins.", "The band gap is indirect, from the zone-boundary point k = (0.5, 0.5, 0.5) to Γ. The least direct gap lies at Γ. Here k is in the reciprocal axes of the conventional cell."], "on_the_method": {"known_error": "On compounds with a large volume per atom in our tests, it missed measured formation enthalpies by 0.06 eV per atom and volumes by 1.7% on average. Its competing phases and elements may have used any of our builds. Put on one zero, their energies agreed within 0.13 meV per atom in nine of ten, but about one magnetic run in fifty ended in another state."}}, "run_times": {"relaxation_and_ground_state": ["The learned potential PET-MAD, first guess at the structure, which DFT may not use (7 atoms): 9 s on 4 vCPUs (Intel Xeon).", "r²SCAN+rVV10 single point, 3 runs (7 atoms): from 5 s (32 k-points) to 13 s (75 k-points, spin-polarised) on 4 vCPUs (Intel Xeon), summing to 28 s.", "r²SCAN+rVV10 relaxation (7 atoms, 75 k-points, 7 steps): 20 s on 4 vCPUs (Intel Xeon).", "r²SCAN+rVV10 single point with band energies, 2 runs (7 atoms, 75 k-points): 11 s (bands at 7 k-points) and 14 s (bands at 39 k-points) on 4 vCPUs (Intel Xeon).", "r²SCAN+rVV10+SOC single point with band energies (7 atoms, 32 k-points, bands at 10 k-points): 9 s on 4 vCPUs (Intel Xeon).", "Together these used 6.1 vCPU-minutes."]}}